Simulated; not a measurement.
{"formula": "RbNaMgP2O7", "space_group": "Cmc2_1", "property": "relaxed structure and formation energy", "method": {"name": "r²SCAN", "program": "dft", "known_error": "On oxides and halides in our tests, it missed measured formation enthalpies by 0.07 eV per atom and volumes by 1% on average. Its competing phases and elements may have used any of our builds. Put on one zero, their energies agreed within 0.13 meV per atom in nine of ten, but about one magnetic run in fifty ended in another state."}, "notes": ["The hull is built from a list of measured and predicted phases of these elements, in the same method. Most of those were relaxed by a learned potential and then loosely by DFT, which in a few left the potential's cell as it was.", "A label such as P1 counts that element's sites, in the structure's order.", "A real form can lie above another if it is made at high pressure or temperature. DFT can also misrank two forms, as r²SCAN puts rutile above anatase, and hcp Co above bcc.", "The gap in r²SCAN is typically 20 to 30% too narrow, by our tests."], "caution": "Some of these results are doubtful; see the notes after them.", "values": {"formation_energy_eV_per_atom": -2.61, "energy_above_hull_meV_per_atom": 6, "cohesive_energy_eV_per_atom": 5.13, "band_gap_eV": 4.87, "gap_is_direct": false, "least_direct_gap_eV": 4.88, "density_g_per_cm3": 2.75, "volume_Å3_per_atom": 15.43, "magnetic_order": "none", "dimensions_of_bonding": 3, "is_polar": true, "nearest_neighbours_Å": {"P–O": 1.5, "Mg–O": 1.94, "Na–O": 2.25, "Rb–O": 2.99}, "neighbours": {"Rb": "10 O at 2.99 to 3.63 Å [2 more O at 3.92 Å]", "Na": "5 O (1 at 2.25, 2 at 2.36 and 2 at 2.50 Å)", "Mg": "5 O (1 at 1.94, 2 at 2.03 and 2 at 2.05 Å) [MgO₅ square pyramid]", "P1 and P2": "4 O at 1.50 to 1.64 Å", "O1": "1 P at 1.51 Å, 1 Mg at 1.94 Å and 2 Rb at 3.30 Å", "O2": "2 P at 1.62 and 1.64 Å (122° apart) and 2 Rb at 3.63 Å", "O3": "1 P at 1.50 Å, 1 Na at 2.25 Å and 2 Rb at 2.99 Å", "O4 and O5": "1 P at 1.52 to 1.53 Å, 1 Mg at 2.03 to 2.05 Å, 1 Na at 2.36 to 2.50 Å and 1 Rb at 3.11 to 3.13 Å"}, "shortest_distances_of_other_pairs_Å": {"Na–Mg": 3.4, "Rb–P": 3.58}, "lowest_mixture_of_other_formulas": [{"formula": "Na2MgP2O7", "space_group": "P-1", "share_of_atoms": 0.5, "formation_energy_eV_per_atom": -2.596, "structure_is_by_analogy": true}, {"formula": "Rb2MgP2O7", "space_group": "Pnma", "share_of_atoms": 0.5, "formation_energy_eV_per_atom": -2.621, "structure_is_from": "OQMD"}], "energy_above_that_mixture_meV_per_atom": -1}, "measured": ["Measured on RbNaMgP2O7 (Pna21): volume 15.06 Å³/atom (298 K, diffraction)."], "structure": {"cell": {"a": 5.263, "b": 14.444, "c": 9.746}, "sites": [["Rb", "4a", 0, 0.1011, 0], ["Na", "4a", 0, 0.3611, 0.1942], ["Mg", "4a", 0, 0.1874, 0.4302], ["P", "4a", 0, 0.285, 0.7369], ["P", "4a", 0, 0.4445, 0.9092], ["O", "4a", 0, 0.2725, 0.5835], ["O", "4a", 0, 0.3963, 0.7566], ["O", "4a", 0, 0.4538, 0.38], ["O", "8b", 0.2369, 0.409, 0.9828], ["O", "8b", 0.2404, 0.2489, 0.8049]], "relaxed_in": "r²SCAN", "before_relaxation": {"source": "a calculated one from the Materials Cloud three-dimensional crystals database, as copied in the data set Massive Atomic Diversity", "space_group": "Cmc2_1", "cell": {"a": 5.274, "b": 14.5, "c": 9.83}, "sites": [["Rb", "4a", 0, 0.0992, 0], ["Na", "4a", 0, 0.3613, 0.1999], ["Mg", "4a", 0, 0.1877, 0.4375], ["P", "4a", 0, 0.2845, 0.7449], ["P", "4a", 0, 0.4442, 0.9154], ["O", "4a", 0, 0.2717, 0.5917], ["O", "4a", 0, 0.3962, 0.7631], ["O", "4a", 0, 0.4536, 0.3861], ["O", "8b", 0.2384, 0.409, 0.9894], ["O", "8b", 0.2414, 0.2482, 0.8133]]}}, "notes_on_the_results": {"notes": ["A learned potential took the relaxation's first steps, and DFT finished it. Its relaxation looked for no distortion of lower symmetry, except any that an order of spins or orbitals brings. A separate calculation of its harmonic phonons, in the same method, gave an imaginary mode. That may mean that the crystal would distort at 0 K. These values are for the structure as given.", "Through its 5 O, Na shares edges with 1 Mg and 1 P, and corners with 2 Mg and 3 P. Through its 5 O, Mg shares an edge with 1 Na, and corners with 2 Na and 5 P. Through its 4 O, P1 shares corners with 2 Na, 3 Mg and 1 P (P–O–P 122°). Through its 4 O, P2 shares an edge with 1 Na, and corners with 1 Na, 2 Mg and 1 P (P–O–P 122°). That count leaves out Rb.", "The formation energy is relative to bcc Rb, bcc Na, hcp Mg, black P (measured enthalpies usually start from red P or else from white P, which lies higher) and O₂ molecules.", "The crystal lies 6 meV per atom above another structure of this formula, a measured one (COD 4127085) in space group Pna2_1. That structure has a formation energy of −2.616 eV per atom and 15.0 Å³ per atom, and is listed with 48 atoms in its primitive cell. On its own mesh of k-points, that structure's gap is 5.1 eV in r²SCAN.", "The relaxed crystal is itself among the listed phases, and the Materials Project or the COD lists a sample in its space group.", "No moments survive from a start with parallel spins.", "The band gap is indirect, from the zone-boundary point k = (0, 1, 0) to Γ. The least direct gap lies at Γ. Here k is in the reciprocal axes of the conventional cell."]}, "run_times": {"relaxation_and_ground_state": ["The learned potential PET-MAD, first guess at the structure, which DFT may not use (24 atoms): 17 s on 4 vCPUs (AMD EPYC).", "r²SCAN single point (24 atoms, 45 k-points, spin-polarised): 37 s on 4 vCPUs (AMD EPYC).", "r²SCAN single point (24 atoms, 120 k-points): 13 s on 16 vCPUs (AMD EPYC).", "r²SCAN relaxation (24 atoms, 45 k-points, 5 steps): 12 s on 16 vCPUs (AMD EPYC).", "r²SCAN single point with band energies (24 atoms, 45 k-points, bands at 49 k-points): 13 s on 16 vCPUs (AMD EPYC).", "r²SCAN single point with band energies (24 atoms, 45 k-points, bands at 8 k-points): 28 s on 4 vCPUs (AMD EPYC).", "Together these used 16 vCPU-minutes."]}}